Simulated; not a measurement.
{"property": "hyperfine couplings of a paramagnetic defect, as ESR and ENDOR would see them", "host": "wurtzite GaN", "formula": "GaN", "defect": "P on a site of N next to an interstitial Be", "symbol": "P_N–Be_i", "charge": 1, "spin_S": "1/2", "method": "Every coupling is calculated by DFT, and not measured, in the plane-wave PAW program VASP 6.6.1 (a patched build), with the tensors as in Szász, Hornos, Marsman and Gali (Phys. Rev. B 88, 075202). Each is under its method's name: the screened hybrid HSE06; DD-PBE0, an unscreened hybrid with a share of 1/ε∞ = 0.184 of exact exchange (with ε∞ from r²SCAN in our DFT code); the meta-GGA r²SCAN; or the GGA PBEsol. With less exact exchange a trapped carrier tends to spread further. The cell has 156 sites, on r²SCAN's lattice from our DFT code, with one mean-value k-point, a cutoff of 405 eV and the PAW files Be_sv, Ga_d_GW, N and P_GW. The starting structure and the spin came from an earlier search over sites, shapes and spins, in r²SCAN and HSE06 in our DFT code. HSE06 relaxed it at that spin, aiming at forces under 0.05 eV/Å. Each method was then made self-consistent at that one structure and spin, from HSE06's orbitals. To show the one k-point's error, which is probably smaller in the hybrids, PBEsol was also run on a 2×2×2 Monkhorst–Pack mesh. The contact term includes VASP's perturbative term for the core's polarisation at N, which VASP finds with a GGA's potential in every method. It leaves out the frozen core's polarisation at Ga and P. The calculation is scalar-relativistic, with no spin–orbit coupling, and so has no g shift and no orbital term. It has no vibrations either. Nuclear spins, moments and abundances are from EasySpin's table, after Stone (IAEA INDC(NDS)-0658 and 0650).", "lab_check": "For nuclei other than transition-metal guests' own, the method passed its check against 73 measured couplings of 45 centres: HSE06's median error in a coupling's size was 7%, with 65 within 30%. DD-PBE0's was 7%, r²SCAN's 10% and PBEsol's 19%. HSE06's median error in 16 measured quadrupole couplings' sizes was 8%, and 58 of 71 centres had the point group of their source's model. Signs weren't checked, and many of the measured values were read from abstracts or from others' tables. Another 8 measured centres have no finished calculation.", "known_error": "In tests in HSE06 on a few centres, the largest coupling of the atom with the most spin changed by up to 7% in a cell twice as large (5 centres, in SiC, AlN, Si₃N₄ and HfO₂), by up to 3% with a higher cutoff and finer grids (9 centres), and by under 1% when relaxed further (10). In the first two of those tests, weaker couplings changed by up to 11% and 6%. All of those were at the Γ point. For five more centres in smaller cells of InGaZnO₄, In₂O₃ and ZnO, three of them at a mean-value point, the higher cutoff and finer grids changed none by over 4%. In narrower gaps the spin reaches further, and the errors are larger: for Se⁺ in Si, in PBEsol, 512 sites on a mesh changed the nearest Si's coupling by about 20%, and a weaker one by over a factor of two. Each PAW file was tested on a few small radicals or free ions, against all-electron X2C in PySCF in the same functional, with the coupling's operator by our own code. Each isotope below has VASP's error in a for the worst test with s-like spin, and for the worst with pure p or d spin, whose a comes from polarisation alone, where there was such a test. Those errors are percentages of the all-electron HSE06 value, and a positive one lies on the side away from zero. With p or d spin, much of r²SCAN's and PBEsol's difference from HSE06 in a is this error in the core's treatment, so b and the atoms' spins compare the functionals more fairly. The field gradients weren't tested in that way. Quadrupole couplings of B, Zn, Ga, Ge and In may be somewhat off. Searching 61 defects again, with three times the random moves, found a lower state at 7 of their 183 stable charges (4%).", "definitions": "Couplings are for H = S·A·I, with the state's whole spin S, and include the sign of the isotope's magnetic moment. The isotropic part a is the contact term. The axial part b is half of the dipolar principal value of largest size, so an axial tensor has a + 2b along its axis and a − b across it. At g = 2, 28.0 MHz splits a line by 1 mT. Vzz is the electric field gradient's principal value of largest size, and η is |Vxx − Vyy|/|Vzz|. In the methods other than HSE06, b and Vzz are from the principal values whose axes lie nearest to HSE06's. An atom's spin is the net spin, in electrons, of all the space that is nearer to it than to any other atom, so a vacancy's is shared among its neighbours. The parts by angular momentum are those within its PAW sphere, which misses much of a diffuse orbital and can take in some of a neighbour's. Places are in Å from the defect's middle. They and the axes are in the Cartesian frame of the primitive cell below. A small v is a vacancy.", "notes": ["In the search this charge was never the lowest, at any Fermi level in the gap, so it would be seen only out of equilibrium, as after light or irradiation.", "The quadrupole coupling of Be may be somewhat too large, through its PAW file.", "In r²SCAN the a of Be is a little rough. "], "structure_in_HSE06": {"in_words": "One Be lies between the sites, with 2 N at 1.73 Å, 1 P at 2.09 Å and 5 Ga at 2.23 to 2.42 Å. One P lies on a 4-fold site of N, with 1 Be at 2.09 Å and 4 Ga at 2.24 to 2.26 Å. Those two atoms are 2.09 Å apart.", "atoms_as_element_x_y_z_spin": ["Be 0.89 0.52 -0.16 0.35", "P -0.89 -0.52 0.16 0.04", "N 0.81 2.19 0.24 0.05", "N 2.31 -0.39 0.24 0.05", "Ga 2.53 1.46 1.01 0.00", "Ga -2.70 -1.55 0.97 0.03", "Ga -0.84 -0.48 -2.08 0.03", "Ga -0.94 1.59 0.99 0.01", "Ga 0.91 -1.61 1.00 0.01", "Ga 0.75 2.21 -1.85 0.05", "Ga 2.29 -0.45 -1.85 0.05"]}, "spin_on_all_atoms_by_element": {"HSE06": {"Be": 0.35, "Ga": 0.26, "N": 0.35, "P": 0.04}, "DD-PBE0": {"Be": 0.34, "Ga": 0.26, "N": 0.36, "P": 0.04}, "r²SCAN": {"Be": 0.32, "Ga": 0.26, "N": 0.39, "P": 0.03}, "PBEsol": {"Be": 0.23, "Ga": 0.3, "N": 0.44, "P": 0.03}, "PBEsol on the mesh": {"Be": 0.23, "Ga": 0.29, "N": 0.44, "P": 0.03}}, "isotopes": {"⁹Be": {"I": "3/2", "γ/2π_MHz/T": -5.983, "Q_barn": 0.0529, "natural_abundance_percent": 100.0, "tests_on_radicals": {"with s-like spin": {"all_electron_a_in_HSE06_MHz": -180, "VASP's_error_percent": {"HSE06": 0, "r²SCAN": -8, "PBEsol": 1}}, "VASP's_error_in_b_in_HSE06_percent": -4}}, "³¹P": {"I": "1/2", "γ/2π_MHz/T": 17.251, "natural_abundance_percent": 100.0, "tests_on_radicals": {"with s-like spin": {"all_electron_a_in_HSE06_MHz": 1159, "VASP's_error_percent": {"HSE06": 2, "r²SCAN": -4, "PBEsol": 3}}, "with pure p spin": {"all_electron_a_in_HSE06_MHz": 131, "VASP's_error_percent": {"HSE06": 14, "r²SCAN": -21, "PBEsol": 31}}, "VASP's_error_in_b_in_HSE06_percent": -1}}, "⁶⁹Ga": {"I": "3/2", "γ/2π_MHz/T": 10.248, "Q_barn": 0.171, "natural_abundance_percent": 60.108, "tests_on_radicals": {"with s-like spin": {"all_electron_a_in_HSE06_MHz": 1783, "VASP's_error_percent": {"HSE06": -1, "r²SCAN": -3, "PBEsol": 0}}, "with pure p spin": {"all_electron_a_in_HSE06_MHz": -310, "VASP's_error_percent": {"HSE06": 22, "r²SCAN": 31, "PBEsol": 5}}, "VASP's_error_in_b_in_HSE06_percent": -2}}, "¹⁴N": {"I": "1", "γ/2π_MHz/T": 3.078, "Q_barn": 0.02044, "natural_abundance_percent": 99.632, "tests_on_radicals": {"with s-like spin": {"all_electron_a_in_HSE06_MHz": 127, "VASP's_error_percent": {"HSE06": 2, "r²SCAN": 13, "PBEsol": 5}}, "with pure p spin": {"all_electron_a_in_HSE06_MHz": 26.2, "VASP's_error_percent": {"HSE06": 6, "r²SCAN": 67, "PBEsol": 22}}, "VASP's_error_in_b_in_HSE06_percent": 3}}}, "about_the_shells": "No symmetry was imposed on the runs. The approximate point group has those of the crystal's operations that keep the nearby atoms within 0.07 Å (0.2 Å in a flexible network, if its bonds match), and the main spins and their couplings within 15%, in HSE06 or on a mesh if one was run. Spins and tensors are averaged over it, since the supercell and its k-point often have less symmetry than the defect. Where they split like nuclei by more than that, the group found is too low. A shell is the nuclei of one element that lie about as far from the defect's middle and whose principal values match within about 5% of the largest, by symmetry or by chance. Its values are their mean, and its place, neighbours and axis are those of one of them. Only the defect's own atoms, those with the most spin and the most strongly coupled are given, and none that lies nearly as close to the defect's image in the next cell. The values are for one frozen structure, whose spin can be gathered on fewer atoms than ESR finds. A real centre that hops or tunnels between like distortions shows their average, and one on another of the host's sites may differ.", "approximate_point_group": "Cs", "shells": [{"nucleus": "⁹Be", "count": 1, "role": "the defect's own and the one with the most spin in HSE06", "place_Å": "0.89 0.52 -0.16", "neighbours": "2 N at 1.73 Å, 1 P at 2.09 Å and 5 Ga at 2.23 to 2.42 Å", "spin_on_each_atom": {"HSE06": 0.351, "DD-PBE0": 0.335, "r²SCAN": 0.323, "PBEsol": 0.232, "PBEsol on the mesh": 0.232}, "spin_in_its_sphere_in_HSE06": {"s": 0.053, "p": 0.122}, "isotropic_a_MHz": {"HSE06": -74.6, "DD-PBE0": -71.5, "r²SCAN": -71.6, "PBEsol": -49.4, "PBEsol on the mesh": -49.5}, "axial_b_MHz": {"HSE06": -4.63, "DD-PBE0": -4.4, "r²SCAN": -4.14, "PBEsol": -2.99, "PBEsol on the mesh": -2.99}, "principal_values_in_HSE06_MHz": [-83.9, -70.0, -70.0], "axis_of_b_in_HSE06": "0.07 0.04 1.00", "quadrupole_coupling_eQVzz/h_MHz": {"HSE06": 0.47, "DD-PBE0": 0.44, "r²SCAN": 0.41, "PBEsol": 0.46, "PBEsol on the mesh": 0.44}, "η_in_HSE06": 0.1}, {"nucleus": "³¹P", "count": 1, "role": "the defect's own", "place_Å": "-0.89 -0.52 0.16", "from_the_nearest_atom_with_the_most_spin_Å": 2.09, "neighbours": "1 Be at 2.09 Å and 4 Ga at 2.24 to 2.26 Å", "spin_on_each_atom": {"HSE06": 0.039, "DD-PBE0": 0.038, "r²SCAN": 0.034, "PBEsol": 0.029, "PBEsol on the mesh": 0.029}, "spin_in_its_sphere_in_HSE06": {"s": 0.003, "p": 0.004, "d": 0.013}, "isotropic_a_MHz": {"HSE06": 55.6, "DD-PBE0": 59.7, "r²SCAN": 69.4, "PBEsol": 73.0, "PBEsol on the mesh": 69.7}, "axial_b_MHz": {"HSE06": 6.97, "DD-PBE0": 6.58, "r²SCAN": 5.59, "PBEsol": 4.37, "PBEsol on the mesh": 4.55}, "principal_values_in_HSE06_MHz": [69.5, 51.7, 45.5], "axis_of_b_in_HSE06": "-0.02 -0.01 1.00"}, {"nucleus": "⁶⁹Ga", "count": 1, "place_Å": "-2.70 -1.55 0.97", "from_the_nearest_atom_with_the_most_spin_Å": 4.3, "neighbours": "3 N at 1.92 Å and 1 P at 2.24 Å", "spin_on_each_atom": {"HSE06": 0.025, "DD-PBE0": 0.025, "r²SCAN": 0.025, "PBEsol": 0.019, "PBEsol on the mesh": 0.019}, "spin_in_its_sphere_in_HSE06": {"s": 0.009, "p": 0.011, "d": 0.002}, "isotropic_a_MHz": {"HSE06": 177, "DD-PBE0": 182, "r²SCAN": 201, "PBEsol": 176, "PBEsol on the mesh": 165}, "axial_b_MHz": {"HSE06": 7.97, "DD-PBE0": 7.57, "r²SCAN": 7.33, "PBEsol": 4.59, "PBEsol on the mesh": 4.76}, "principal_values_in_HSE06_MHz": [193, 169, 169], "axis_of_b_in_HSE06": "0.86 0.49 -0.15", "quadrupole_coupling_eQVzz/h_MHz": {"HSE06": 24.3, "DD-PBE0": 24.5, "r²SCAN": 23.6, "PBEsol": 26.6, "PBEsol on the mesh": 26.5}, "η_in_HSE06": 0.09}, {"nucleus": "⁶⁹Ga", "count": 2, "place_Å": "3.95 -1.39 0.85", "from_the_nearest_atom_with_the_most_spin_Å": 3.74, "neighbours": "4 N at 1.93 to 2.02 Å", "spin_on_each_atom": {"HSE06": 0.01, "DD-PBE0": 0.01, "r²SCAN": 0.01, "PBEsol": 0.011, "PBEsol on the mesh": 0.011}, "spin_in_its_sphere_in_HSE06": {"s": 0.003, "p": 0.003, "d": 0.001}, "isotropic_a_MHz": {"HSE06": 59.7, "DD-PBE0": 64.9, "r²SCAN": 77.3, "PBEsol": 79.6, "PBEsol on the mesh": 80.8}, "axial_b_MHz": {"HSE06": 2.38, "DD-PBE0": 2.36, "r²SCAN": 2.41, "PBEsol": 1.85, "PBEsol on the mesh": 1.85}, "principal_values_in_HSE06_MHz": [64.5, 57.5, 57.3], "axis_of_b_in_HSE06": "0.87 -0.46 -0.19", "quadrupole_coupling_eQVzz/h_MHz": {"HSE06": 23.6, "DD-PBE0": 23.6, "r²SCAN": 23.2, "PBEsol": 24.3, "PBEsol on the mesh": 24.2}, "η_in_HSE06": 0.29}, {"nucleus": "⁶⁹Ga", "count": 1, "place_Å": "2.35 1.36 -4.41", "from_the_nearest_atom_with_the_most_spin_Å": 4.57, "neighbours": "4 N at 1.93 to 1.94 Å", "spin_on_each_atom": {"HSE06": 0.008, "DD-PBE0": 0.008, "r²SCAN": 0.008, "PBEsol": 0.009, "PBEsol on the mesh": 0.009}, "spin_in_its_sphere_in_HSE06": {"s": 0.003, "p": 0.003, "d": 0.001}, "isotropic_a_MHz": {"HSE06": 50.7, "DD-PBE0": 56.8, "r²SCAN": 64.6, "PBEsol": 75.6, "PBEsol on the mesh": 69.1}, "axial_b_MHz": {"HSE06": 2.42, "DD-PBE0": 2.44, "r²SCAN": 2.46, "PBEsol": 2.11, "PBEsol on the mesh": 2.07}, "principal_values_in_HSE06_MHz": [55.5, 48.4, 48.1], "axis_of_b_in_HSE06": "0.31 0.18 0.93", "quadrupole_coupling_eQVzz/h_MHz": {"HSE06": -4.26, "DD-PBE0": -4.3, "r²SCAN": -4.41, "PBEsol": -4.72, "PBEsol on the mesh": -4.66}, "η_in_HSE06": 0.69}, {"nucleus": "¹⁴N", "count": 1, "place_Å": "2.40 1.39 -2.47", "from_the_nearest_atom_with_the_most_spin_Å": 2.89, "neighbours": "4 Ga at 1.93 to 1.95 Å", "spin_on_each_atom": {"HSE06": 0.073, "DD-PBE0": 0.072, "r²SCAN": 0.072, "PBEsol": 0.06, "PBEsol on the mesh": 0.062}, "spin_in_its_sphere_in_HSE06": {"s": 0.015, "p": 0.04}, "isotropic_a_MHz": {"HSE06": 46.5, "DD-PBE0": 47.1, "r²SCAN": 49.1, "PBEsol": 44.8, "PBEsol on the mesh": 43.8}, "core's_part_of_a_in_HSE06_MHz": -2.2, "axial_b_MHz": {"HSE06": 3.05, "DD-PBE0": 2.95, "r²SCAN": 2.97, "PBEsol": 2.18, "PBEsol on the mesh": 2.35}, "principal_values_in_HSE06_MHz": [52.6, 43.5, 43.4], "axis_of_b_in_HSE06": "0.69 0.40 -0.60", "quadrupole_coupling_eQVzz/h_MHz": {"HSE06": -0.22, "DD-PBE0": -0.19, "r²SCAN": -0.15, "PBEsol": 0.06, "PBEsol on the mesh": 0.0}, "η_in_HSE06": 0.74}, {"nucleus": "⁶⁹Ga", "count": 2, "place_Å": "2.29 -0.45 -1.85", "from_the_nearest_atom_with_the_most_spin_Å": 2.4, "neighbours": "4 N at 1.94 to 2.09 Å and 1 Be at 2.40 Å", "spin_on_each_atom": {"HSE06": 0.052, "DD-PBE0": 0.051, "r²SCAN": 0.046, "PBEsol": 0.04, "PBEsol on the mesh": 0.04}, "spin_in_its_sphere_in_HSE06": {"s": 0.001, "p": 0.013, "d": 0.017}, "isotropic_a_MHz": {"HSE06": 11.9, "DD-PBE0": 22.9, "r²SCAN": 21.1, "PBEsol": 69.9, "PBEsol on the mesh": 68.9}, "axial_b_MHz": {"HSE06": 17.1, "DD-PBE0": 16.5, "r²SCAN": 16.1, "PBEsol": 11.9, "PBEsol on the mesh": 11.7}, "principal_values_in_HSE06_MHz": [46.0, -5.65, -4.74], "axis_of_b_in_HSE06": "0.78 -0.42 -0.46", "quadrupole_coupling_eQVzz/h_MHz": {"HSE06": 30.4, "DD-PBE0": 30.2, "r²SCAN": 29.7, "PBEsol": 29.0, "PBEsol on the mesh": 29.0}, "η_in_HSE06": 0.17}, {"nucleus": "⁶⁹Ga", "count": 1, "place_Å": "3.95 2.28 -1.77", "from_the_nearest_atom_with_the_most_spin_Å": 3.88, "neighbours": "4 N at 1.93 to 1.97 Å", "spin_on_each_atom": {"HSE06": 0.005, "DD-PBE0": 0.006, "r²SCAN": 0.006, "PBEsol": 0.006, "PBEsol on the mesh": 0.006}, "spin_in_its_sphere_in_HSE06": {"s": 0.002, "p": 0.001, "d": 0.001}, "isotropic_a_MHz": {"HSE06": 39.6, "DD-PBE0": 45.4, "r²SCAN": 51.2, "PBEsol": 64.6, "PBEsol on the mesh": 58.7}, "axial_b_MHz": {"HSE06": 1.63, "DD-PBE0": 1.58, "r²SCAN": 1.58, "PBEsol": 1.06, "PBEsol on the mesh": 1.14}, "principal_values_in_HSE06_MHz": [42.8, 38.2, 37.7], "axis_of_b_in_HSE06": "0.51 0.30 0.81", "quadrupole_coupling_eQVzz/h_MHz": {"HSE06": 9.44, "DD-PBE0": 9.34, "r²SCAN": 9.19, "PBEsol": 8.73, "PBEsol on the mesh": 8.73}, "η_in_HSE06": 0.25}], "agreement_between_methods": {"about": "Each is against HSE06. The overlap is 1 − Σ|s − s′|/Σ(|s| + |s′|) over all atoms, and is 1 where their spins are the same. The counts and the mean are over the shells above that have a principal value of 5 MHz or more in HSE06, and the mean is of the changes' sizes, in the principal value whose axis lies nearest to that of HSE06's largest.", "DD-PBE0": {"overlap_of_the_atoms'_spins": 0.97, "shells_with_the_same_sign_of_a": "8 of 8", "same_strongest_shell": true, "mean_change_in_the_largest_principal_value_percent": 8}, "r²SCAN": {"overlap_of_the_atoms'_spins": 0.94, "shells_with_the_same_sign_of_a": "8 of 8", "same_strongest_shell": true, "mean_change_in_the_largest_principal_value_percent": 17}, "PBEsol": {"overlap_of_the_atoms'_spins": 0.78, "shells_with_the_same_sign_of_a": "8 of 8", "same_strongest_shell": true, "mean_change_in_the_largest_principal_value_percent": 37}}, "host_crystal": {"space_group": "P6_3mc", "primitive_cell_Å": ["3.1839 0.0000 0.0000", "-1.5920 2.7574 0.0000", "0.0000 0.0000 5.1846"], "supercell_matrix": [[3, -1, 1], [-2, -3, 2], [1, -2, -2]], "nearest_image_Å": 12.6}, "run_times": ["a rough start in PBEsol or PBEsol+U, an HSE06 relaxation, and the couplings in HSE06 and then in the three other methods, and in PBEsol on a mesh, in VASP (157 atoms): 19,305 s on 32 vCPUs (Intel Xeon)."]}